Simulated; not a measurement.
{"formula": "Pb2VF8", "space_group": "C2/m", "property": "magnetic ground state among collinear orders", "method": {"name": "r²SCAN+U (U = 1 eV on V)", "program": "dft", "known_error": "On oxides and halides with a U in our tests, it told rightly whether a magnet has a net moment or is an antiferromagnet in 158 of 184, missed measured ordered moments by 0.3 μB on average, and gave an order to 10 of 11 that really have none. Its competing phases and elements may have used any of our builds. Put on one zero, their energies agreed within 0.13 meV per atom in nine of ten, but about one magnetic run in fifty ended in another state."}, "notes": ["The moments are spins alone, and a site's is that within a sphere whose radius is about 0.4 of its atom's shortest bond.", "A label such as F1 counts that element's sites, in the structure's order.", "The values with spin–orbit coupling rest on a further run, with no atom moved and the spins started along c. All the others leave it out.", "In our tests on five chlorides and bromides, the gap in r²SCAN with a U was up to 1.5 eV too narrow. We have tested no fluoride, whose gap may be several eV too narrow.", "A U can give moments to a compound with one d electron that really has none, as it does the metal SrVO₃, and VO₂, whose ions really pair."], "caution": "Some of these results are doubtful; see the notes after them.", "values": {"magnetic_order": "antiferromagnetic", "kind_of_order_is_decided_in_this_method": false, "net_moment_μB_per_formula_unit": 0.0, "site_moments_μB": {"V": [0.77, -0.77], "F1": [0.03, -0.03]}, "with_spin_orbit": {"sizes_of_spin_moments_μB": {"V": 0.77}}, "without_it_on_the_same_k_points": {"sizes_of_spin_moments_μB": {"V": 0.77}}, "list_of_orders": [{"order": "the ground state's order (spins opposed in none of the V–V pairs at 4.75 Å and all at 6.40 Å)", "energy_meV_per_magnetic_atom": -0.3}, {"order": "spins opposed in all of the V–V pairs at 4.75 Å and none at 6.40 Å", "energy_meV_per_magnetic_atom": -0.3}, {"order": "spins opposed in none of the V–V pairs at 4.75 Å and half at 6.40 Å", "energy_meV_per_magnetic_atom": -0.2}, {"order": "spins opposed in all of the V–V pairs at 4.75 Å and half at 6.40 Å", "energy_meV_per_magnetic_atom": -0.1}, {"order": "parallel spins", "energy_meV_per_magnetic_atom": 0}]}, "structure": {"cell": {"a": 10.349, "b": 7.516, "c": 4.749, "beta": 109.66}, "sites": [["Pb", "4i", 0.3421, 0, 0.6465], ["V", "2a", 0, 0, 0], ["F", "4i", 0.1094, 0, 0.7814], ["F", "4i", 0.4168, 0, 0.1912], ["F", "8j", 0.1141, 0.176, 0.2477]], "relaxed_in": "r²SCAN+U (U = 1 eV on V)", "starting_structure": "a calculated one from the Alexandria database"}, "ground_state": {"method": "r²SCAN+U", "program": "dft", "energy_above_hull_meV_per_atom": 0}, "notes_on_the_results": {"notes": ["By their coarse meshes of k-points, the list's energies can be several meV off.", "The lowest orders that were compared lie within 1 meV per magnetic atom of each other, so in this method the crystal would order only below about 10 K, if at all, unless other pairs of spins couple more strongly.", "The magnetic order is undecided, since the lowest states are too close to rank with confidence. One of them has a net moment of 1.0 μB per formula unit, and the values are for another. Spins are parallel out to 4.75 Å, and opposed in all of the V–V pairs at 6.40 Å and in all at 6.85 Å. The spins form alternating (100) layers, 4.9 Å apart.", "This is the lowest state found from seven collinear starts. The list's distances and energies, per V, are from rougher runs with fewer k-points, on the structure relaxed from parallel spins. With the full k-points, and relaxed only where that promised a gain, this state lies 0.3 meV per V below parallel spins. Relaxing this order promised next to no gain, so its structure is the one to which the parallel start relaxed. The gap depends on the order: in r²SCAN+U and on the same k-points, another state, with a net moment of 1.0 μB per formula unit, has a gap that is 0.16 eV narrower. In the rougher runs, an opposed order at −0.3 meV per V has a gap in r²SCAN+U that is 0.21 eV wider than parallel spins'. The list leaves out further states, from 0.0 up.", "The electrons with a U may settle in several states, and this is the lowest that a search found in this cell."]}}